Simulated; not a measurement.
{"formula": "KCrH2F6", "space_group": "C2/c", "property": "band gap", "method": {"name": "HSE06, without phonons or spin–orbit coupling", "program": "dft", "known_error": "In our tests on 44 magnetic insulators of 3d metals, HSE06 missed the measured gap, mostly an edge of absorption, by 0.7 eV on average, and was usually too wide."}, "notes": ["Excitations within a partly filled d shell can absorb light far below this gap.", "Coordinates of k are in the reciprocal axes of the conventional cell.", "The remaining notes are on the crystal's structure and ground state.", "r²SCAN+U can choose the wrong magnetic order, or give one to a crystal that really has none."], "caution": "The crystal's structure or ground state is in some doubt; see the notes after the results.", "structure": {"cell": {"a": 10.363, "b": 9.545, "c": 5.451, "beta": 74.84}, "sites": [["K", "4e", 0, 0.1561, 0.25], ["Cr", "4e", 0, 0.573, 0.25], ["H", "8f", 0.141, 0.1616, 0.6923], ["F", "8f", 0.095, 0.4276, 0.016], ["F", "8f", 0.113, 0.289, 0.5643], ["F", "8f", 0.1404, 0.0781, 0.7935]], "relaxed_in": "r²SCAN+U (U = 1 eV on Cr)", "starting_structure": "a calculated one from the Alexandria database"}, "values": {"band_gap_eV": 5.38, "gap_type": "direct", "valence_top_at": "zone-boundary point k = (0.5, 0.5, 0)", "conduction_bottom_at": "zone-boundary point k = (0.5, 0.5, 0)", "least_direct_gap_eV": 5.38, "sizes_of_the_largest_moments_within_atomic_spheres_μB": {"Cr": 2.4}}, "ground_state": {"method": "r²SCAN+U", "program": "dft", "energy_above_hull_meV_per_atom": 38, "band_gap_eV": 3.58, "magnetic_order": "ferromagnetic", "kind_of_order_is_decided_in_this_method": false}, "notes_on_the_results": {"notes": ["Both edges belong to the majority spin.", "The valence bands are as high at Γ, to within 0.01 eV.", "The conduction bands are as low at the zone-boundary point k = (1, 0, 0), to within 0.01 eV.", "The remaining notes are on the crystal's structure and ground state.", "The crystal's relaxation moved far from the starting structure.", "The magnetic order is undecided, since the lowest states are too close to rank with confidence."]}, "run_times": {"this_property": ["HSE06 single point with band energies (20 atoms, 24 k-points, bands at 4 k-points, spin-polarised): 24 s on 16 vCPUs (AMD EPYC)."]}}